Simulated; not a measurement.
{"formula": "Ba2Mn(PO4)2", "space_group": "P2_1/c", "property": "band gap and magnetic moments under pressure", "method": {"name": "r²SCAN+U (U = 1.7 eV on Mn), from cells of slightly less and more volume with the shape and atoms relaxed, at 0 K", "program": "dft", "known_error": "In our tests of r²SCAN on nine mostly stiff crystals without moments, the gap's dE/d ln V was on average 1.0 eV from the measured one and its dE/dP 7 meV per GPa, though a soft crystal's error per GPa can be many times that, and those tests say nothing of a magnet's slopes."}, "notes": ["The remaining notes are on the crystal's structure and ground state.", "In our tests on oxides of divalent Mn or Ni, the gap in r²SCAN with a U was mostly too narrow, by up to 1.8 eV.", "r²SCAN+U can choose the wrong magnetic order, or give one to a crystal that really has none."], "values": {"gap_slope_with_pressure_meV_per_GPa": 35.6, "gap_slope_with_log_volume_eV": -2.43, "least_direct_gap_slope_with_log_volume_eV": -2.39, "log_moment_slope_with_log_volume": 0.02, "hydrostatic_bulk_modulus_GPa": 68.3}, "structure": {"cell": {"a": 5.32, "b": 9.019, "c": 17.102, "beta": 107.84}, "sites": [["Ba", "4e", 0.0336, 0.1571, 0.2705], ["Ba", "4e", 0.1841, 0.7027, 0.9793], ["Mn", "4e", 0.4036, 0.017, 0.1364], ["P", "4e", 0.1828, 0.0951, 0.9219], ["P", "4e", 0.426, 0.1051, 0.6627], ["O", "4e", 0.1011, 0.6505, 0.6228], ["O", "4e", 0.216, 0.5604, 0.3878], ["O", "4e", 0.2281, 0.0964, 0.0142], ["O", "4e", 0.2611, 0.0339, 0.5811], ["O", "4e", 0.2797, 0.6145, 0.833], ["O", "4e", 0.313, 0.2384, 0.1692], ["O", "4e", 0.3819, 0.197, 0.8987], ["O", "4e", 0.4009, 0.0102, 0.7356]], "relaxed_in": "r²SCAN+U (U = 1.7 eV on Mn)", "starting_structure": "a measured one from the Crystallography Open Database"}, "ground_state": {"method": "r²SCAN+U", "program": "dft", "energy_above_hull_meV_per_atom": 0, "band_gap_eV": 4.31, "magnetic_order": "antiferromagnetic"}, "notes_on_the_results": {"notes": ["With 2% less and more volume (steps of 0.02 in ln V), and the shape and atoms relaxed, in the same magnetic order, the pressure changes by +1.42 and −1.31 GPa, which is a bulk modulus of 68.3 GPa. Each 1% of volume changes a by 0.51%, b by 0.24% and c by 0.27%, and the angles too.", "The r²SCAN+U gap changes by +51 meV when squeezed and by −47 meV when stretched, so dE/d ln V is −2.43 eV and dE/dP is 35.6 meV per GPa.", "The least direct gap changes by +50 meV when squeezed and by −46 meV when stretched, so its dE/d ln V is −2.39 eV and its dE/dP is 35.1 meV per GPa.", "The integral of the spin density's size, which is 0.38 μB per atom, changes by −0.04% when squeezed and by +0.04% when stretched, so d ln m/d ln V is 0.02."]}, "run_times": {"this_property": ["r²SCAN+U relaxation in a fixed cell, 7 runs (104 atoms, 24 k-points, spin-polarised): from 3.2 min (4 steps) to 4.5 min (5 steps) on 16 vCPUs (AMD EPYC), summing to 26 min.", "r²SCAN+U single point with band energies, 3 runs (104 atoms, 24 k-points, bands at 24 k-points, spin-polarised): 2.8 to 3.2 min each on 16 vCPUs (AMD EPYC), summing to 8.8 min.", "Together these used 9.3 vCPU-hours."]}}